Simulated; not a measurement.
{"series": "Mo(N(CH3)2)* + H* → Mo* + HN(CH3)2*, on the clean faces of conductors", "what_changes": "the face", "about": "These values are gathered from the members' own records, and the series may have further members that aren't given here. A pair of members is compared in the methods that have both. The methods disagree on it if two put it in opposite orders, each by more than any stated margin, and it's otherwise too close to tell if one is within that margin. Signs are counted likewise. A percentage is null where the mean size is within the margin. Agreement between methods doesn't show that they're right.", "quantities": [{"quantity": "the reaction's energy, in eV", "methods_and_checks": ["Plane-wave PAW DFT. rev-vdW-DF2 made the structures and vibrations, from starts that learned potentials proposed, and r²SCAN+rVV10, optB88-vdW and RPBE are single points on those structures. optB88-vdW is close kin to rev-vdW-DF2, so their agreement shows little, and RPBE has no dispersion, so it binds large fragments too weakly. A star marks what is adsorbed. Each fragment is alone in its cell on a clean face, where a film that grows is crowded and rough. Energies are electronic, with no zero-point energy unless they say so. Against 9 binding energies of H, O and small molecules on Ru, Rh and Ir, derived from measurements, the mean absolute error was 0.33 eV (29% of the mean size) in rev-vdW-DF2, 0.49 (43%) in r²SCAN+rVV10, 0.33 (29%) in optB88-vdW and 0.29 (25%) in RPBE. In rev-vdW-DF2, all of them were too strong. RPBE's error is mostly that of NH₃ and two alkanes, which it binds too weakly or not at all. In rev-vdW-DF2, 7 differences between them of over 0.2 eV (0.61 on average) were 25% off, and 100% had the right sign. So rev-vdW-DF2 missed our pass mark (0.2 eV and 25%, with differences under 50% off and 85% right in sign). Trends between faces are barely tested. No measured case had a halogen, a precursor or a large ligand, or was on Mo or a compound. In all 26 whole reactions that were checked against tabulated enthalpies (of metal halides, carbonyls and RuO₄), all four methods put the way from the gaseous precursor to the film too far uphill, by a mean 1.6 to 1.9 eV a molecule (47% to 57% of the mean size). Their spread doesn't show this error, and how it's shared among the steps is unknown."], "members": [{"member": "Mo(110)", "rev-vdW-DF2": 0.62, "r²SCAN+rVV10": 0.67, "optB88-vdW": 0.6, "RPBE": 0.41}, {"member": "Mo(111)", "rev-vdW-DF2": 0.84, "r²SCAN+rVV10": 0.97, "optB88-vdW": 0.83, "RPBE": 0.71}, {"member": "Mo(321)", "rev-vdW-DF2": 0.84, "r²SCAN+rVV10": 0.98, "optB88-vdW": 0.83, "RPBE": 0.72}, {"member": "Mo₃Si(110)", "rev-vdW-DF2": 0.24, "r²SCAN+rVV10": 0.25, "optB88-vdW": 0.19, "RPBE": 0.1}, {"member": "Mo₅Si₃(110)", "rev-vdW-DF2": 1.14, "r²SCAN+rVV10": 1.19, "optB88-vdW": 1.15, "RPBE": 1.39}, {"member": "hexagonal MoSi₂(10-11)", "rev-vdW-DF2": 0.69, "r²SCAN+rVV10": 0.97, "optB88-vdW": 0.68, "RPBE": 0.89}, {"member": "tetragonal MoSi₂(110)", "rev-vdW-DF2": 0.28, "r²SCAN+rVV10": 0.32, "optB88-vdW": 0.3, "RPBE": 0.49}, {"member": "tetragonal MoSi₂(112)", "rev-vdW-DF2": 0.68, "r²SCAN+rVV10": 0.74, "optB88-vdW": 0.73, "RPBE": 0.59}, {"member": "β-Mo₂N(001)", "rev-vdW-DF2": 0.6, "r²SCAN+rVV10": 0.71, "optB88-vdW": 0.56, "RPBE": 0.46}], "agreement": {"margin": 0.05, "all methods but RPBE": {"on_each_member's_sign": {"agree": 9, "disagree": 0}, "on_each_pair's_order": {"agree": 29, "disagree": 0, "too_close_to_tell": 7}}, "all methods": {"on_each_member's_sign": {"agree": 9, "disagree": 0}, "on_each_pair's_order": {"agree": 27, "disagree": 3, "too_close_to_tell": 6}}, "r²SCAN+rVV10 against rev-vdW-DF2": {"on_each_member's_sign": {"agree": 9, "disagree": 0}, "on_each_pair's_order": {"agree": 29, "disagree": 0, "too_close_to_tell": 7}, "mean_difference": 0.0967, "mean_absolute_difference_as_percent_of_the_mean_size": 14.7, "mean_absolute_difference_in_changes_between_members_as_percent_of_their_mean_size": 27.4}, "optB88-vdW against rev-vdW-DF2": {"on_each_member's_sign": {"agree": 9, "disagree": 0}, "on_each_pair's_order": {"agree": 32, "disagree": 0, "too_close_to_tell": 4}, "mean_difference": -0.00667, "mean_absolute_difference_as_percent_of_the_mean_size": 3.7, "mean_absolute_difference_in_changes_between_members_as_percent_of_their_mean_size": 11.0}, "RPBE against rev-vdW-DF2": {"on_each_member's_sign": {"agree": 9, "disagree": 0}, "on_each_pair's_order": {"agree": 28, "disagree": 3, "too_close_to_tell": 5}, "mean_difference": -0.0189, "mean_absolute_difference_as_percent_of_the_mean_size": 25.1, "mean_absolute_difference_in_changes_between_members_as_percent_of_their_mean_size": 61.9}}}, {"quantity": "the barrier, as the rise from the reactants to the highest of them, the top and the products, in eV", "methods_and_checks": ["Plane-wave PAW DFT. rev-vdW-DF2 made the structures and vibrations, from starts that learned potentials proposed, and r²SCAN+rVV10, optB88-vdW and RPBE are single points on those structures. optB88-vdW is close kin to rev-vdW-DF2, so their agreement shows little, and RPBE has no dispersion, so it binds large fragments too weakly. A star marks what is adsorbed. Each fragment is alone in its cell on a clean face, where a film that grows is crowded and rough. Energies are electronic, with no zero-point energy unless they say so. Against 15 barriers of small molecules on Ru, Rh, Ir and NiAl, derived from measurements (three are those of functionals that match molecular beams, one of them RPBE), the mean absolute error was 0.41 eV (46% of the mean size) in rev-vdW-DF2, 0.50 (55%) in r²SCAN+rVV10, 0.35 (39%) in optB88-vdW and 0.16 (18%) in RPBE. On average rev-vdW-DF2 put the 7 from the gas 0.56 eV (77%) too low, the 5 splittings on the surface 0.29 eV (31%) too low and the 3 recombinations 0.28 eV (22%) too high. In rev-vdW-DF2, 29 differences between them of over 0.2 eV (0.87 on average) were 58% off, and 86% had the right sign. So rev-vdW-DF2 missed our pass mark (0.2 eV and 25%, with differences under 50% off and 85% right in sign). RPBE met it. Trends between faces are barely tested. No measured case had a halogen, a precursor or a large ligand, or was on Mo or a silicide. In all 26 whole reactions that were checked against tabulated enthalpies (of metal halides, carbonyls and RuO₄), all four methods put the way from the gaseous precursor to the film too far uphill, by a mean 1.6 to 1.9 eV a molecule (47% to 57% of the mean size). Their spread doesn't show this error, and how it's shared among the steps is unknown."], "members": [{"member": "Mo(110)", "rev-vdW-DF2": 1.25, "r²SCAN+rVV10": 1.32, "optB88-vdW": 1.29, "RPBE": 1.19}, {"member": "Mo(111)", "note": "The minimum just before the top, with the reactants side by side, lies 0.13 eV below them apart, so the barrier from there is that much higher.", "rev-vdW-DF2": 1.61, "r²SCAN+rVV10": 1.79, "optB88-vdW": 1.64, "RPBE": 1.59}, {"member": "Mo(321)", "rev-vdW-DF2": 1.5, "r²SCAN+rVV10": 1.65, "optB88-vdW": 1.49, "RPBE": 1.55}, {"member": "Mo₃Si(110)", "r²SCAN+rVV10": 1.56, "optB88-vdW": 1.44, "RPBE": 1.41}, {"member": "Mo₅Si₃(110)", "note": "On the lowest proposed path DFT couldn't converge this step's saddle, so the barrier is only an estimate, which may be too high or too low.", "rev-vdW-DF2": 1.66, "r²SCAN+rVV10": 1.7, "optB88-vdW": 1.67, "RPBE": 1.5}, {"member": "hexagonal MoSi₂(10-11)", "rev-vdW-DF2": 1.7, "r²SCAN+rVV10": 2.03, "optB88-vdW": 1.71, "RPBE": 1.9}, {"member": "tetragonal MoSi₂(110)", "rev-vdW-DF2": 0.88, "r²SCAN+rVV10": 0.82, "optB88-vdW": 0.9, "RPBE": 1.04}, {"member": "tetragonal MoSi₂(112)", "rev-vdW-DF2": 1.49, "r²SCAN+rVV10": 1.63, "optB88-vdW": 1.5, "RPBE": 1.25}, {"member": "β-Mo₂N(001)", "rev-vdW-DF2": 1.29, "r²SCAN+rVV10": 1.34, "optB88-vdW": 1.28, "RPBE": 1.07}]}]}